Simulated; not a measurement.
{"formula": "Mg2FeRh4Sn", "space_group": "P4/mmm", "property": "magnetic ground state among collinear orders", "method": {"name": "r²SCAN", "program": "dft", "known_error": "On metals of V to Ni other than oxides and halides in our tests, it told rightly whether a magnet has a net moment or is an antiferromagnet in 82 of 96, made strong magnets' net moments 14% too large on average, and gave moments to 13 of 22 that have no magnetic order. Its competing phases and elements may have used any of our builds. Put on one zero, their energies agreed within 0.13 meV per atom in nine of ten, but about one magnetic run in fifty ended in another state."}, "notes": ["The moments are spins alone, and a site's is that within a sphere whose radius is about 0.4 of its atom's shortest bond.", "The values with spin–orbit coupling rest on a further run, with no atom moved and the spins started along c. All the others leave it out.", "Moments that are too large can reverse the polarisation's sign, as they do in iron.", "r²SCAN puts the magnetic metals Cr, Fe and Co too low in energy beside many of their compounds, so one that has been made can seem unstable, most of all where that element is among its competing phases.", "In our tests r²SCAN made most magnetic metals' net moments too large, a few by over half. A weak moment can be several times too large, and even a large one may not be real."], "caution": "Some of these results are doubtful; see the notes after them.", "values": {"magnetic_order": "ferromagnetic", "kind_of_order_is_decided_in_this_method": true, "net_moment_μB_per_formula_unit": 4.61, "magnetisation_T": 0.46, "site_moments_μB": {"Fe": 3.53, "Rh": 0.35}, "spin_polarisation_at_fermi_level_percent": -23, "with_spin_orbit": {"sizes_of_spin_moments_μB": {"Fe": 3.54, "Rh": 0.36}, "net_spin_moment_μB_per_formula_unit": 4.67}, "without_it_on_the_same_k_points": {"sizes_of_spin_moments_μB": {"Fe": 3.55, "Rh": 0.36}, "net_spin_moment_μB_per_formula_unit": 4.68}, "list_of_orders": [{"order": "parallel spins", "energy_meV_per_magnetic_atom": 0}, {"order": "spins opposed in none of the Fe–Fe pairs at 4.36 Å and 1/6 at 6.17 Å", "energy_meV_per_magnetic_atom": 21}, {"order": "spins opposed in none of the Fe–Fe pairs at 4.36 Å and 1/3 at 6.17 Å", "energy_meV_per_magnetic_atom": 28}, {"order": "spins opposed in half of the Fe–Fe pairs at 4.36 Å and 2/3 at 6.17 Å", "energy_meV_per_magnetic_atom": 119}, {"order": "spins opposed in all of the Fe–Fe pairs at 4.36 Å and none at 6.17 Å", "energy_meV_per_magnetic_atom": 126}]}, "structure": {"cell": {"a": 4.359, "c": 6.186}, "sites": [["Mg", "1a", 0, 0, 0], ["Mg", "1d", 0.5, 0.5, 0.5], ["Fe", "1b", 0, 0, 0.5], ["Rh", "4i", 0, 0.5, 0.2581], ["Sn", "1c", 0.5, 0.5, 0]], "relaxed_in": "r²SCAN", "starting_structure": "a calculated one from the Open Quantum Materials Database"}, "ground_state": {"method": "r²SCAN", "program": "dft", "energy_above_hull_meV_per_atom": 24}, "notes_on_the_results": {"notes": ["By their coarse meshes of k-points, the list's energies can be several meV off.", "The polarisation is averaged over about 0.1 eV, and is negative since it favours the minority spin.", "This is the lowest state found from nine collinear starts. The list's distances and energies, per Fe, are from rougher runs with fewer k-points, on the structure relaxed from parallel spins. With the two compared states relaxed and with the full k-points, the best other state of short period (spins opposed in none of the pairs at 4.36 Å and 1/3 at 6.17 Å) lies 38 meV per Fe higher. An order that turns over less often, as with two layers up and two down, or unevenly, as with one spin in four, lies closer to parallel spins, at +21 meV per Fe in the rougher runs, but isn't counted as the best other state. The list leaves out further states, from +124 up."]}}